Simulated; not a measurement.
{"title": "Si₃H₈(g) → Si₃H₇* + H*, at the two atoms of one dimer (bare Ge and bare Ge) on otherwise H-covered Ge(001)-2×1", "sort": "dissociative adsorption", "process": "epitaxy on Ge from the vapour, or its doping, pretreatment or contamination", "equation": "Si₃H₈(g) → Si₃H₇* + H*", "surface": "H-covered Ge(001)-2×1: rows of dimers, eight to a cell. Each dangling bond bears H, except at the reacting site. The site is the two atoms of one dimer (Ge and Ge), which are bare. What it costs to uncover a site isn't counted. In the equation, * marks a group on the surface.", "molecules": ["trisilane"], "series": [{"series": "dissociative adsorption, as the reaction changes (crystal: Ge; face: (001)-2×1; cover of the other sites: H; at the two atoms of one dimer (bare Ge and bare Ge))", "what_changes": "the reaction", "here": "Si₃H₈(g) → Si₃H₇* + H*"}, {"series": "dissociative adsorption, as the crystal changes (reaction: Si₃H₈(g) → Si₃H₇* + H*; face: (001)-2×1; cover of the other sites: H; site: the two atoms of one dimer)", "what_changes": "the crystal", "here": "Ge, at the two atoms of one dimer (bare Ge and bare Ge)"}, {"series": "dissociative adsorption, as the cover of the other sites changes (reaction: Si₃H₈(g) → Si₃H₇* + H*; crystal: Ge; face: (001)-2×1; at the two atoms of one dimer (bare Ge and bare Ge))", "what_changes": "the cover of the other sites", "here": "H"}, {"series": "dissociative adsorption, as the face changes (reaction: Si₃H₈(g) → Si₃H₇* + H*; crystal: Ge; cover of the other sites: H)", "what_changes": "the face", "here": "(001)-2×1, at the two atoms of one dimer (bare Ge and bare Ge)"}], "method": {"slab": "The slab has 7 atomic layers, and was built at the bulk's r²SCAN+rVV10 lattice constants. Its lowest two layers are held, as is the underside's ending of H. The top's reconstruction and cover were chosen, and weren't tested against others. For this record DFT relaxed all but the 64 held atoms of the slab's 158 (Ge₁₁₂H₄₆), in a periodic cell of 16.00 by 16.00 Å at 90° (2.56 nm²) that is 27.5 Å high.", "dft": "Plane-wave PAW DFT in our DFT code, with a cutoff of 510 eV (around which the plane waves fade out), the single k-point (0.25, 0.25), Gaussian smearing of 0.02 eV and a dipole correction. Each gas is one molecule in a box, at the same cutoff. Structures were converged on r²SCAN+rVV10's own forces, to 0.03 eV/Å unless a doubt says otherwise, by our optimiser, in which a learned potential only chooses the next point. Each energy is then a single point with a search for lower electronic states, magnetic ones included. The values in HSE06-D3(BJ), rev-vdW-DF2 and RPBE are such single points on r²SCAN+rVV10's structures, and not those methods' own minima or saddles. RPBE has no dispersion term, so can put a state that dispersion binds, as it does a large adsorbed molecule, far too high.", "search": "Paths were searched with the potential PET-MAD (PET-MAD-S 1.6, learned from r²SCAN without spin), with D3(BJ) added. From 2 choices of reacting atoms it relaxed 112 poses with the bonds half made, tried to climb from 22 of them to saddles, and drove the bonds from 10 other starts, and found 7 paths, repeats included. 3 of the lowest paths were then tried in DFT. The record gives one that runs downhill from the gas if there is one, and otherwise the lowest, preferring those without side reactions. Each saddle has a negative curvature in DFT, and was followed down on both sides. A lower path, or another reaction altogether, may exist. Any barrier between the gas and the path's start wasn't searched for in DFT.", "clusters": "A value “on a cluster” is the slab's in HSE06-D3(BJ), plus the named method's less HSE06-D3(BJ)'s on H20Ge9Si3, which is cut from each structure around the reacting atoms, with H on its 12 cut bonds. A gas is its own cluster. Those runs are our DFT code's, all-electron and scalar-relativistic, with the functionals in x2c-TZVPPall with added diffuse functions, and with no counterpoise correction. Whatever the cluster leaves out, such as most of a molecule's binding by dispersion, stays the hybrid's. As a test of the cut, the change from r²SCAN+rVV10 to HSE06-D3(BJ) in the barrier differs by 0.08 eV between cluster and slab, or 20% of that value.", "zero_point_terms": "They are harmonic, from the vibrations of 17 atoms at and around the reacting bonds, with all the others held. Each is for r²SCAN+rVV10's own states, and needn't suit a method whose value is between others.", "warnings": "The optimiser's points go through the program's interface for dynamics, which can warn of a trajectory's energy whenever the search jumps to an unrelated structure. A real change of electronic state at a given structure shows against its single point, and is then listed as a doubt."}, "known_errors": ["This sort of step missed our check against measurements. Against 3 measured activation energies of hydrides' and HCl's sticking on Si(001) and Ge(001), with zero-point terms added and the lowest of our mechanisms for each, r²SCAN+rVV10 was off by 0.33 eV on average (98% of their mean size), and too low in each. On the same structures the error was 0.26 eV (77%) in HSE06-D3(BJ), 0.21 eV (62%) in rev-vdW-DF2, 0.19 eV (57%) in RPBE. An apparent activation energy of sticking is only a rough measure of the saddle's energy from the gas.", "In 94 random steps of this kind, a second search with two to four times the tries found a path more than 0.1 eV lower, or one with no barrier, in 6, where barriers averaged 1.0 eV. Six slower ones hadn't ended, and neither search can find a mechanism that wasn't among its routes.", "On our structures, mostly of non-metals, VASP's single points repeated 133 of r²SCAN+rVV10's barriers to 0.008 eV on average (1% of their mean size), and 159 reaction energies to 0.012 eV (1%). A finer k-mesh moved such values by under 0.01 eV on average (under 1%), and by 0.17 eV at most.", "Energies are electronic ones, extrapolated to no smearing, with no zero-point, thermal or entropy terms and no spin–orbit coupling. They hold for this slab and coverage, and the slab's size wasn't varied for this case."], "reacting_bonds": {"site_and_mechanism": "Si₃H₇ goes to a surface Ge atom and H to the other", "bonds_to_form": ["Si160–Ge12", "H161–Ge11"], "bonds_to_break": ["Si160–H161"]}, "outcome": "One saddle was found on the path.", "values": [{"quantity": "barrier", "definition": "The energy of the saddle less that of the adsorbed complex. The path itself starts 0.07 eV above the latter, and no barrier between those two was calculated.", "eV": {"r²SCAN+rVV10": 0.39, "HSE06-D3(BJ)": 0.48, "rev-vdW-DF2": 0.55, "RPBE": 0.41, "ωB97M-V on a cluster": 0.62}, "agreement": "The slab's 3 methods with dispersion span 0.16 eV, or 41% of r²SCAN+rVV10's value.", "zero_point_term_to_add_eV": {"r²SCAN+rVV10": -0.03}}, {"quantity": "saddle's energy from the gas", "definition": "The energy of the saddle less that of the reactants apart. It's negative where the saddle lies below the gas's level.", "eV": {"r²SCAN+rVV10": -0.2, "HSE06-D3(BJ)": -0.37, "rev-vdW-DF2": -0.01, "RPBE": 0.81, "ωB97M-V on a cluster": -0.15}, "agreement": "The slab's 3 methods with dispersion agree on the sign, and span 0.36 eV, or 180% of r²SCAN+rVV10's value. RPBE, without dispersion, has the opposite sign to r²SCAN+rVV10.", "zero_point_term_to_add_eV": {"r²SCAN+rVV10": -0.02}}, {"quantity": "reverse barrier", "definition": "The energy of the saddle less that of the path's end.", "eV": {"r²SCAN+rVV10": 1.79, "HSE06-D3(BJ)": 1.83, "rev-vdW-DF2": 1.56, "RPBE": 1.57, "ωB97M-V on a cluster": 2.0}, "agreement": "The slab's 3 methods with dispersion span 0.27 eV, or 15% of r²SCAN+rVV10's value.", "zero_point_term_to_add_eV": {"r²SCAN+rVV10": -0.05}}, {"quantity": "largest rise", "definition": "Each method's own largest rise from one state to a later one, between the reactants and the products, among the states that it calculated. In r²SCAN+rVV10 it's from the adsorbed complex to the saddle.", "eV": {"r²SCAN+rVV10": 0.39, "HSE06-D3(BJ)": 0.48, "rev-vdW-DF2": 0.55, "RPBE": 0.81, "ωB97M-V on a cluster": 0.62}, "agreement": "The slab's 3 methods with dispersion span 0.16 eV, or 41% of r²SCAN+rVV10's value.", "zero_point_term_to_add_eV": {"r²SCAN+rVV10": -0.03}}, {"quantity": "adsorption energy", "definition": "The energy of the adsorbed complex less that of the reactants apart. It's negative where the gas binds, before it reacts. Only places near the reacting sites were searched.", "eV": {"r²SCAN+rVV10": -0.59, "HSE06-D3(BJ)": -0.85, "rev-vdW-DF2": -0.56, "RPBE": 0.4, "ωB97M-V on a cluster": -0.77}, "agreement": "The slab's 3 methods with dispersion agree on the sign, and span 0.29 eV, or 49% of r²SCAN+rVV10's value. RPBE, without dispersion, has the opposite sign to r²SCAN+rVV10.", "zero_point_term_to_add_eV": {"r²SCAN+rVV10": 0.01}}, {"quantity": "reaction energy", "definition": "The energy of the path's end less that of the reactants apart. It's negative where the step releases energy. The product is the minimum in which this path ends, and may not be the lowest.", "eV": {"r²SCAN+rVV10": -1.98, "HSE06-D3(BJ)": -2.2, "rev-vdW-DF2": -1.57, "RPBE": -0.76, "ωB97M-V on a cluster": -2.15}, "agreement": "The slab's 3 methods with dispersion agree on the sign, and span 0.63 eV, or 32% of r²SCAN+rVV10's value. RPBE, without dispersion, has the same sign as r²SCAN+rVV10.", "zero_point_term_to_add_eV": {"r²SCAN+rVV10": 0.04}}], "rate_constants": {"about": "log₁₀ of rates in s⁻¹ over one saddle at one site, by harmonic transition-state theory. Each takes its method's energies, and r²SCAN+rVV10's quantum vibrations of the atoms that the zero-point terms cover, with those under 50 cm⁻¹ raised to that. The spread is that of the methods with dispersion. It isn't the whole error, since tunnelling, other paths, anharmonic motion and the other atoms' entropy are left out. None is given where a barrier is too low for the theory, or from a molecule that the method binds by under 3kT. They haven't been checked against measurements, and aren't rates of growth or etching.", "tables": [{"of": "From the gas over the saddle. It's for a free site and an ideal gas at 1 Torr, and holds while adsorbed molecules mostly desorb again. None is given where they would mostly fill the site.", "rates": [{"celsius": 300, "log10_per_second": {"r²SCAN+rVV10": 1.4, "HSE06-D3(BJ)": 2.9, "rev-vdW-DF2": -0.3, "RPBE": -7.5, "ωB97M-V on a cluster": 1.0}, "spread_in_decades": 3.2}, {"celsius": 400, "log10_per_second": {"r²SCAN+rVV10": 1.2, "HSE06-D3(BJ)": 2.5, "rev-vdW-DF2": -0.2, "RPBE": -6.3, "ωB97M-V on a cluster": 0.8}, "spread_in_decades": 2.7}, {"celsius": 500, "log10_per_second": {"r²SCAN+rVV10": 1.1, "HSE06-D3(BJ)": 2.2, "rev-vdW-DF2": -0.1, "RPBE": -5.5, "ωB97M-V on a cluster": 0.8}, "spread_in_decades": 2.3}]}, {"of": "From the adsorbed complex over the saddle. The molecule can desorb instead, so this doesn't rank gases by how readily they react.", "rates": [{"celsius": 300, "log10_per_second": {"r²SCAN+rVV10": 8.8, "HSE06-D3(BJ)": 8.1, "rev-vdW-DF2": 7.4, "RPBE": null, "ωB97M-V on a cluster": 6.8}, "spread_in_decades": 2.0}, {"celsius": 400, "log10_per_second": {"r²SCAN+rVV10": 9.3, "HSE06-D3(BJ)": 8.6, "rev-vdW-DF2": 8.1, "RPBE": null, "ωB97M-V on a cluster": 7.6}, "spread_in_decades": 1.7}, {"celsius": 500, "log10_per_second": {"r²SCAN+rVV10": 9.6, "HSE06-D3(BJ)": 9.1, "rev-vdW-DF2": 8.6, "RPBE": null, "ωB97M-V on a cluster": 8.1}, "spread_in_decades": 1.5}]}, {"of": "Backwards from the path's end over the saddle.", "rates": [{"celsius": 300, "log10_per_second": {"r²SCAN+rVV10": -2.4, "HSE06-D3(BJ)": -2.8, "rev-vdW-DF2": -0.4, "RPBE": -0.5, "ωB97M-V on a cluster": -4.3}, "spread_in_decades": 3.9}, {"celsius": 400, "log10_per_second": {"r²SCAN+rVV10": -0.1, "HSE06-D3(BJ)": -0.5, "rev-vdW-DF2": 1.5, "RPBE": 1.5, "ωB97M-V on a cluster": -1.7}, "spread_in_decades": 3.2}, {"celsius": 500, "log10_per_second": {"r²SCAN+rVV10": 1.6, "HSE06-D3(BJ)": 1.3, "rev-vdW-DF2": 3.0, "RPBE": 3.0, "ωB97M-V on a cluster": 0.2}, "spread_in_decades": 2.8}]}]}, "notes": ["HSE06-D3(BJ)'s values, and those on a cluster that build on them, are less sure, since the program warned of the adsorbed complex (dispersion reference change)."], "states": {"about": "All of these are r²SCAN+rVV10's, unless a key names another method. An atom's number is its place in the cell, and a bonded neighbour is any atom within about 1.3 times the sum of the covalent radii, which at a saddle can be a mere contact. Energies count from the surface before the step, with any arriving gas far away. An imaginary wavenumber is from DFT's curvature along a direction that the optimiser's model gave, so its size is a lower limit. Stiff vibrations are the harmonic ones above 1300 cm⁻¹, of the atoms around the reacting bonds alone. Bader's charges are left out where their basins were doubtful, and on a slab with covalent bonds between like atoms, where their signs can mislead. Löwdin's are on another scale, and are too positive by the electrons that their orbitals miss, as their mean shows. A slab's gap and edges are those of the whole thin slab at its k-points, surface states and underside included, so they aren't the material's own. Those points omit Γ, so they can overstate even the slab's gap, and serve only to compare states. Where a molecule has no bound empty level, its LUMO is a state of its box. The dipole is the whole cell's, and is positive where its positive end is on top.", "in_order": [{"state": "the surface before the step", "is": "a minimum", "bonded_neighbours_Å": {"Ge11": "Ge23 2.43, Ge27 2.44, Ge12 2.50", "Ge12": "Ge11 2.50, Ge28 2.52, Ge24 2.52"}, "loewdin_charges_e": {"Ge11": 0.21, "Ge12": -0.1, "mean of all atoms": 0.03}, "gap_eV": {"r²SCAN+rVV10": 1.12, "HSE06-D3(BJ)": 1.5}, "band_edges_from_the_vacuum_eV": {"r²SCAN+rVV10": {"highest_filled": -5.08, "lowest_empty": -3.97}, "HSE06-D3(BJ)": {"highest_filled": -5.24, "lowest_empty": -3.74}}, "dipole_e_Å": 0.15}, {"state": "the arriving gas", "is": "a molecule of Si₃H₈", "lengths_Å": {"Si160–H161": 1.48}, "stiff_vibrations_per_cm": [2191, 2198, 2209, 2213, 2217, 2218, 2220, 2222], "bonded_neighbours_Å": {"Si160": "H161 1.48, H163 1.49, H162 1.49, Si159 2.34", "H161": "Si160 1.48"}, "loewdin_charges_e": {"Si160": 0.4, "H161": -0.06, "mean of all atoms": 0.05}, "homo_lumo_gap_eV": {"r²SCAN+rVV10": 6.35, "HSE06-D3(BJ)": 6.88}}, {"state": "the adsorbed complex", "is": "a minimum off the path, the lowest that was found with the gas whole, which may lie at another site", "energy_eV": -0.59, "lengths_Å": {"Si160–H161": 1.48, "H168–Ge11": 1.98, "Si159–Ge11": 3.47}, "stiff_vibrations_per_cm": [1885, 2202, 2208, 2211, 2222, 2224, 2230, 2231], "bonded_neighbours_Å": {"Ge11": "Ge23 2.45, Ge27 2.45, Ge12 2.54", "Si159": "H169 1.49, H168 1.54, Si160 2.34, Si164 2.34", "Si160": "H161 1.48, H163 1.48, H162 1.48, Si159 2.34", "H161": "Si160 1.48", "H168": "Si159 1.54"}, "loewdin_charges_e": {"Ge11": 0.2, "Si159": 0.3, "Si160": 0.4, "H161": -0.05, "H168": -0.09, "mean of all atoms": 0.03}, "gap_eV": {"r²SCAN+rVV10": 1.31, "HSE06-D3(BJ)": 1.7}, "dipole_e_Å": 0.43}, {"state": "the path's start", "is": "a minimum", "energy_eV": -0.52, "lengths_Å": {"Si160–Ge12": 3.57, "H161–Ge11": 1.93, "Si160–H161": 1.55}}, {"state": "the saddle", "is": "a saddle", "energy_eV": -0.2, "lengths_Å": {"Si160–Ge12": 2.81, "H161–Ge11": 1.68, "Si160–H161": 1.76}, "angles_deg": {"H161–Si160–Ge12": 78, "Si160–H161–Ge11": 123}, "imaginary_wavenumber_per_cm": 186, "stiff_vibrations_per_cm": [1533, 2097, 2154, 2186, 2192, 2195, 2201, 2208], "bonded_neighbours_Å": {"Ge11": "H161 1.68, Ge23 2.45, Ge27 2.45, Ge12 2.50", "Ge12": "Ge24 2.48, Ge28 2.48, Ge11 2.50, Si160 2.81", "Si160": "H162 1.49, H163 1.50, H161 1.76, Si159 2.33, Ge12 2.81", "H161": "Ge11 1.68, Si160 1.76"}, "loewdin_charges_e": {"Ge11": 0.15, "Ge12": -0.16, "Si160": 0.45, "H161": -0.05, "mean of all atoms": 0.03}, "gap_eV": {"r²SCAN+rVV10": 1.53, "HSE06-D3(BJ)": 1.9}, "dipole_e_Å": 0.22}, {"state": "the path's end", "is": "a minimum", "energy_eV": -1.98, "lengths_Å": {"Si160–Ge12": 2.38, "H161–Ge11": 1.54, "Si160–H161": 3.89}, "stiff_vibrations_per_cm": [2041, 2171, 2182, 2188, 2189, 2202, 2207, 2217], "bonded_neighbours_Å": {"Ge11": "H161 1.54, Ge27 2.45, Ge23 2.45, Ge12 2.50", "Ge12": "Si160 2.38, Ge24 2.45, Ge28 2.46, Ge11 2.50", "Si160": "H163 1.49, H162 1.49, Si159 2.33, Ge12 2.38", "H161": "Ge11 1.54"}, "loewdin_charges_e": {"Ge11": 0.1, "Ge12": -0.02, "Si160": 0.28, "H161": -0.02, "mean of all atoms": 0.03}, "gap_eV": {"r²SCAN+rVV10": 1.77, "HSE06-D3(BJ)": 2.17}, "dipole_e_Å": 0.23}]}, "structures": {"about": "Positions in Å of the reacting groups and the atoms that hold them, with the vacuum along +z. The slab is periodic in its plane, so two bonded atoms may be printed a cell apart. The minima and saddles are r²SCAN+rVV10's.", "the path's start": "Ge11 9.03 8.00 15.04; Ge12 11.48 8.00 15.70; Ge23 8.11 5.95 14.05; Ge24 11.89 6.09 14.12; Ge27 8.10 10.05 14.07; Ge28 11.89 9.91 14.13; Si159 10.35 9.27 18.78; Si160 8.88 7.57 18.11; H161 8.20 8.00 16.79; H162 9.50 6.25 17.83; H163 7.70 7.38 19.00; Si164 12.57 8.57 19.05; H165 13.00 8.87 20.44; H166 12.69 7.11 18.82; H167 13.46 9.30 18.11; H168 10.22 10.35 17.77; H169 9.80 9.80 20.06", "the saddle": "Ge11 8.89 8.00 15.11; Ge12 11.36 8.00 15.53; Ge23 8.10 5.94 14.05; Ge24 11.90 6.06 14.10; Ge27 8.09 10.06 14.06; Ge28 11.90 9.96 14.10; Si159 11.37 9.20 18.84; Si160 9.94 7.61 17.93; H161 8.65 7.95 16.78; H162 10.43 6.21 17.82; H163 8.72 7.50 18.79; Si164 13.55 8.77 18.09; H165 14.52 9.10 19.17; H166 13.69 7.32 17.77; H167 13.89 9.58 16.89; H168 10.89 10.51 18.30; H169 11.27 9.28 20.33", "the path's end": "Ge11 8.75 8.00 15.33; Ge12 11.25 7.98 15.36; Ge23 8.12 6.00 14.07; Ge24 11.87 6.00 14.04; Ge27 8.12 10.00 14.07; Ge28 11.89 9.99 14.10; Si159 12.08 9.59 18.83; Si160 12.00 7.62 17.60; H161 8.22 7.99 16.77; H162 13.38 7.04 17.54; H163 11.10 6.59 18.19; Si164 13.97 10.71 18.02; H165 13.97 12.16 18.31; H166 15.18 10.09 18.63; H167 14.04 10.50 16.55; H168 10.82 10.36 18.63; H169 12.23 9.32 20.29"}, "run_times": ["relaxations with the learned potential PET-MAD and D3(BJ) (158 atoms): 27 s on 8 vCPUs (Intel Xeon).", "search for the step's paths with the learned potential PET-MAD and D3(BJ) (169 atoms): 4,861 s on 16 vCPUs (AMD EPYC).", "r²SCAN+rVV10 relaxation in our DFT code, with the learned potential PET-MAD choosing the steps, 4 runs (158 to 169 atoms): 108 to 341 s each on 16 vCPUs (AMD EPYC, Intel Xeon).", "r²SCAN+rVV10 single point in our DFT code, with a search for lower electronic states, 7 runs (158 to 169 atoms): 271 to 945 s each on 16 vCPUs (AMD EPYC, Intel Xeon).", "r²SCAN+rVV10 relaxation of a molecule in our DFT code, with the learned potential PET-MAD choosing the steps (11 atoms): 22 s on 8 vCPUs (AMD EPYC).", "r²SCAN+rVV10 single point of a molecule in our DFT code, with a search for lower electronic states (11 atoms): 31 s on 8 vCPUs (AMD EPYC).", "r²SCAN+rVV10 search for saddles and their ends in our DFT code, with the learned potential PET-MAD choosing the steps (169 atoms): 4,850 s on 16 vCPUs (Intel Xeon).", "rev-vdW-DF2 single point of a molecule in our DFT code, with a search for lower electronic states (11 atoms): 13 s on 8 vCPUs (AMD EPYC).", "RPBE single point of a molecule in our DFT code, with a search for lower electronic states (11 atoms): 8 s on 8 vCPUs (AMD EPYC).", "HSE06-D3(BJ) single point of a molecule in our DFT code, with a search for lower electronic states (11 atoms): 28 s on 8 vCPUs (AMD EPYC).", "rev-vdW-DF2 single point in our DFT code, with a search for lower electronic states (158 atoms): 143 s on 16 vCPUs (AMD EPYC).", "RPBE single point in our DFT code, with a search for lower electronic states (158 atoms): 138 s on 16 vCPUs (AMD EPYC).", "HSE06-D3(BJ) single point in our DFT code, with a search for lower electronic states (158 atoms): 40 s on one H200.", "rev-vdW-DF2 single points on 3 structures in our DFT code, with a search for lower electronic states (169 atoms): 817 s on 16 vCPUs (Intel Xeon).", "RPBE single points on 3 structures in our DFT code, with a search for lower electronic states (169 atoms): 746 s on 16 vCPUs (AMD EPYC).", "HSE06-D3(BJ) single points on 3 structures in our DFT code, with a search for lower electronic states (169 atoms): 122 s on one H100.", "r²SCAN+rVV10 force constants by finite differences in our DFT code, 4 runs (158 to 169 atoms): 803 to 5,980 s each on 16 vCPUs (AMD EPYC, Intel Xeon, Intel Xeon 6975P-C).", "r²SCAN+rVV10 force constants by finite differences in our DFT code (11 atoms): 328 s on 8 vCPUs (AMD EPYC).", "single points of a molecule or a capped cluster in HSE06-D3(BJ), ωB97M-V, r²SCAN+rVV10, in a triple-zeta basis, in our DFT code, 2 runs (11 to 21 atoms): 5 to 26 s each on 8 vCPUs (AMD EPYC).", "single points of a molecule or a capped cluster in HSE06-D3(BJ), ωB97M-V, r²SCAN+rVV10, in a triple-zeta basis, in our DFT code, 3 runs (32 atoms): 45 to 50 s each on 16 vCPUs (AMD EPYC 9755)."]}